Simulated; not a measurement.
{"formula": "Rb2PtBr6", "space_group": "Fm-3m", "property": "effective masses", "method": {"name": "r²SCAN+rVV10 without spin–orbit coupling or phonons, as the bare bands' conductivity masses, averaged over each edge's carriers at 300 K", "program": "The DFT code and BoltzTraP2 26.3.1", "known_error": "In our tests against HSE06 with spin–orbit coupling, r²SCAN's mean masses were 8% off for the electrons of 12 semiconductors and 13% off for the holes of nine, which were mostly too light."}, "notes": ["The distance to the next band is the least at one k-point, among the states within 0.1 eV of the edge.", "Spin–orbit coupling on its heavy atoms can change the masses markedly.", "Spin–orbit coupling splits a degenerate valence top, and in our tests on nine cubic crystals made the holes' density-of-states mass 1.8 times lighter.", "The remaining notes are on the crystal's structure and ground state.", "In our tests on compounds of Rh, Ir, Pd, Pt or Au with oxygen or a halogen, the gap in r²SCAN+rVV10 was typically 30 to 50% narrower than HSE06's, which may itself be too wide."], "values": {"electron_mass_mₑ": 0.49, "electron_density_of_states_mass_mₑ": 0.98, "effective_density_of_conduction_states_at_300_K_per_cm3": 2.4e+19, "conduction_bottom_at": "X", "distance_to_the_next_conduction_band_eV": 1.08, "hole_mass_mₑ": 1.4, "hole_density_of_states_mass_mₑ": 5.7, "effective_density_of_valence_states_at_300_K_per_cm3": 3.4e+20, "valence_top_at": "Γ", "distance_to_the_next_valence_band_eV": 0.0}, "structure": {"cell": {"a": 10.348}, "sites": [["Rb", "8c", 0.25, 0.25, 0.25], ["Pt", "4a", 0, 0, 0], ["Br", "24e", 0.2399, 0, 0]], "relaxed_in": "r²SCAN+rVV10", "starting_structure": "a calculated one, made by putting other elements into a structure from the Materials Project or the Crystallography Open Database and relaxing it with the learned potential PET-OMat"}, "ground_state": {"method": "r²SCAN+rVV10", "program": "dft", "energy_above_hull_meV_per_atom": 0, "magnetic_order": "none"}, "notes_on_the_results": {"notes": ["Three bands meet at the valence top, to within 5 meV."]}, "run_times": {"this_property": ["r²SCAN+rVV10 single point with band energies (9 atoms, 4×4×4 k-mesh, bands at 16 k-points): 9 s on 4 vCPUs (Intel Xeon).", "r²SCAN+rVV10 single point with band energies, 4 runs (9 atoms, 4×4×4 k-mesh): from 7 s (bands at 88 k-points) to 16 s (bands at 320 k-points) on 16 vCPUs, summing to 40 s.", "BoltzTraP2, band interpolation and Boltzmann transport (9 atoms, 7 bands, 199 irreducible k-points): 5 s on 4 vCPUs (Intel Xeon).", "Together these used 12 vCPU-minutes."]}}